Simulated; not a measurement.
{"material": "PdCu on InGaP₂(001)", "family": "metallic compounds on III–V and II–VI semiconductors", "design": {"semiconductor": "InGaP2", "face": "(001)", "contact": "PdCu"}, "name": "PdCu on InGaP₂(001)", "semiconductor": "InGaP2", "semiconductor_face": "(001)", "contact": "PdCu", "contact_structure": "relaxed from COD 9008813", "contact_space_group": "Pm-3m", "spin": "none, so any magnetic order is left out", "terminating_element": null, "segregated_element": null, "method": "Periodic cells of alternating semiconductor and contact, each with two interfaces and its own orientation of the contact, which takes the strain. The learned potential PET-MAD chose each cell's endings and arrangement. Our DFT code then relaxed all but the semiconductor's middle in r²SCAN (PAW, 480 eV). A barrier joins r²SCAN's Fermi level to the bulk's HSE06 band edges through the electrostatic potential in that middle, with spin–orbit coupling in the valence edge. It and the interface energy are means of the cell's two interfaces. The interface energy is against the bulk semiconductor and the strained contact, whose strain energy is the learned potential's, at the chemical potentials given, which are in the middle of any range that is left free, and against the pure element for any added atoms. That with no reservoir has each cell at the potentials that favour it least, of those that the two crystals allow with the difference between the two mixed elements held as given. A relaxation has settled once its forces are under 0.12 eV/Å and the next step promises under 0.03 eV, or once they are under 0.35 eV/Å and two steps have gained under 0.03 eV.", "check_against_measurements": {"summary": "This method failed its comparison with measurements on such contacts. Against 47 published barriers of cleanly laid contacts on III–V crystals, nearly all pure metals and two on an antimony-covered face, it was 0.30 eV off (root mean square), and 0.19 eV too low on average. The difference between two contacts on one crystal was 0.22 eV off, which is worse than the 0.17 eV of predicting none, though the difference between two semiconductors under one metal did beat that. These compounds, the ordered alloys and interface energies are unchecked. So these values are this method's, and aren't known to be a real contact's.", "properties": {}}, "notes": ["every interface is clean and at 0 K; the search lets the outer 3 to 4 Å of each crystal mix, which for a reactive metal can take up most or all of the contact, as that may be only 11 Å thick", "the search is short and can miss the lowest arrangement, and the barriers have no image lowering or band bending", "the k-mesh is shifted to leave out the zone's centre, so states at a band's very edge aren't sampled; a negative barrier means that the Fermi level lies in the band, and its size is rough", "VASP supplied the band edges' small steps from the k-mesh to the true extrema, and the spin–orbit shift", "the two mixed elements' chemical potentials differ as the energies of formation of InP and GaP do, or as nearly as the contact allows", "InGaP₂ is an ordered crystal, which stands for the alloy with equal parts"], "caution": "Some of these results are doubtful; see the notes after them.", "electron_barrier_eV": 0.87, "hole_barrier_eV": 0.86, "hse06_band_gap_eV": 1.73, "interface_energy_J_per_m2": -0.06, "interface_energy_with_no_reservoir_J_per_m2": 0.22, "values_are": "means over the cells", "cells_without_a_result": 0, "barrier_standard_error_eV": 0.07, "barrier_standard_error_is": "from the 0.14 eV by which such a contact's cells usually scatter", "chemical_potentials_against_the_elements_eV": {"In": -0.35, "Ga": -0.64, "P": -0.35, "Pd": -0.13, "Cu": -0.13}, "cells": [{"contact_face": "(100)", "contact_strains_percent": [-5.0, -5.0], "area_angstrom2": 80.1, "formula": "Cu40Ga20In21P45Pd52", "electron_barrier_eV": 0.88, "hole_barrier_eV": 0.85, "interface_energy_J_per_m2": -0.14, "rough_electron_barriers_at_the_semiconductors_upper_and_lower_faces_from_the_field_in_its_middle_eV": [0.82, 0.95], "depth_of_the_deepest_atom_whose_bonding_differs_from_the_bulks_angstrom": 4.2, "k_mesh": [4, 4, 1], "largest_force_eV_per_angstrom": 0.053, "relaxation_settled": true, "thickest_mixed_layer_angstrom": 5.5, "contact_atoms": 92, "contact_atoms_over_3.6_angstrom_from_the_semiconductors": 36, "structure_from_the_learned_potential": {"lattice_angstrom": [[4.002, 8.004, 0.0], [-8.004, 4.002, 0.0], [-3.479, -2.874, 38.932]], "species": ["Pd", "Pd", "Pd", "Pd", "Pd", "Pd", "Pd", "Pd", "Pd", "Pd", "Cu", "Cu", "Cu", "Cu", "Cu", "Cu", "Cu", "Cu", "Cu", "Cu", "P", "Pd", "P", "Pd", "P", "P", "Pd", "Pd", "P", "Pd", "Pd", "Pd", "Pd", "Pd", "Pd", "In", "In", "In", "In", "In", "Pd", "P", "P", "P", "P", "P", "Ga", "Ga", "Ga", "Ga", "Ga", "P", "P", "P", "P", "P", "In", "In", "In", "In", "In", "P", "P", "P", "P", "P", "Ga", "Ga", "Ga", "Ga", "Ga", "P", "P", "P", "P", "P", "In", "In", "In", "In", "In", "P", "P", "P", "P", "P", "Ga", "Ga", "Ga", "Ga", "Ga", "P", "P", "P", "P", "P", "In", "In", "In", "In", "In", "P", "P", "P", "P", "P", "Pd", "Ga", "Ga", "Ga", "Pd", "Pd", "Pd", "In", "Pd", "Pd", "Cu", "Ga", "P", "Pd", "Ga", "Pd", "Pd", "Pd", "Pd", "Cu", "P", "Cu", "Cu", "P", "Cu", "Cu", "Cu", "Cu", "Cu", "Cu", "P", "P", "Pd", "Pd", "Pd", "Pd", "Pd", "Pd", "Pd", "Pd", "Pd", "Pd", "Cu", "Cu", "Cu", "Cu", "Cu", "Cu", "Cu", "Cu", "Cu", "Cu", "Pd", "Pd", "Pd", "Pd", "Pd", "Pd", "Pd", "Pd", "Pd", "Pd", "Cu", "Cu", "Cu", "Cu", "Cu", "Cu", "Cu", "Cu", "Cu", "Cu"], "cartesian_positions_angstrom": [[-2.786, 9.066, -16.241], [-6.372, 3.841, -16.234], [2.368, 5.44, -16.216], [2.858, 8.312, -16.205], [-3.208, 6.245, -16.154], [-6.027, 6.625, -16.148], [-3.565, 3.433, -16.023], [-0.786, 3.065, -15.96], [0.011, 8.669, -15.918], [-0.42, 5.849, -15.893], [-4.444, 7.922, -14.58], [-3.923, 10.611, -14.564], [-4.878, 5.032, -14.474], [1.582, 7.089, -14.44], [0.929, 4.127, -14.351], [0.526, 1.235, -14.369], [-1.384, 10.369, -14.345], [-2.002, 7.55, -14.308], [-2.223, 4.746, -14.253], [-2.105, 1.834, -14.179], [-0.013, 8.548, -13.616], [-0.265, 6.103, -12.995], [3.728, 7.65, -12.626], [2.585, 5.515, -12.524], [-3.851, 4.808, -12.507], [-3.58, 8.088, -12.513], [-5.438, 6.702, -12.409], [-3.812, 2.47, -12.22], [0.584, 4.174, -12.09], [-6.09, 3.998, -12.056], [-0.244, 1.983, -12.042], [1.587, 8.104, -11.848], [-1.474, 8.27, -11.733], [-1.8, 4.224, -11.681], [-3.993, 8.212, -10.255], [-1.957, 10.269, -10.015], [-1.957, 6.259, -9.978], [-2.092, 2.002, -9.955], [1.997, 6.398, -9.874], [-6.047, 5.622, -9.89], [0.335, 3.931, -9.833], [-4.002, 5.994, -8.402], [-3.976, 10.02, -8.372], [-0.014, 6.009, -8.329], [-0.071, 1.94, -8.3], [-0.039, 10.043, -8.324], [-3.966, 4.012, -7.031], [-4.024, 7.993, -7.072], [0.014, -0.033, -6.964], [0.016, 3.981, -6.996], [-0.012, 8.053, -7.016], [-5.972, 4.005, -5.709], [2.015, 4.002, -5.719], [1.993, 8.0, -5.708], [-1.992, 4.005, -5.709], [-2.019, 8.001, -5.733], [-2.001, 10.005, -4.164], [-6.003, 6.003, -4.164], [2.001, 6.003, -4.164], [-2.001, 2.001, -4.164], [-2.001, 6.003, -4.164], [0.0, 10.005, -2.616], [-4.002, 6.003, -2.616], [-4.002, 10.005, -2.616], [0.0, 2.001, -2.616], [0.0, 6.003, -2.616], [-4.002, 4.002, -1.308], [-4.002, 8.004, -1.308], [0.0, 0.0, -1.308], [0.0, 4.002, -1.308], [0.0, 8.004, -1.308], [-6.003, 4.002, 0.0], [2.001, 4.002, 0.0], [2.001, 8.004, 0.0], [-2.001, 4.002, 0.0], [-2.001, 8.004, 0.0], [-2.001, 10.005, 1.549], [-6.003, 6.003, 1.549], [2.001, 6.003, 1.549], [-2.001, 2.001, 1.549], [-2.001, 6.003, 1.549], [0.0, 10.005, 3.098], [-4.002, 6.003, 3.098], [-4.002, 10.005, 3.098], [0.0, 2.001, 3.098], [0.0, 6.003, 3.098], [-4.002, 4.002, 4.406], [-4.002, 8.004, 4.406], [0.0, 0.0, 4.406], [0.0, 4.002, 4.406], [0.0, 8.004, 4.406], [-6.033, 4.012, 5.72], [2.003, 4.024, 5.668], [2.029, 8.08, 5.746], [-1.982, 3.975, 5.693], [-2.018, 7.949, 5.738], [1.981, 6.037, 7.2], [-2.063, 9.989, 7.244], [-5.994, 6.064, 7.248], [-2.051, 5.912, 7.291], [-1.894, 2.076, 7.372], [-4.044, 2.044, 8.802], [-4.071, 5.626, 8.829], [-0.027, 5.945, 8.824], [-4.088, 9.89, 8.923], [0.184, 2.355, 9.138], [1.686, 4.452, 9.589], [-0.037, 7.985, 9.891], [-7.114, 4.183, 9.955], [-3.806, 7.653, 9.962], [-2.016, 2.166, 10.285], [-4.596, 3.757, 10.31], [2.797, 6.949, 10.825], [-1.986, 4.824, 11.271], [0.427, 3.008, 11.549], [-1.969, 7.673, 11.572], [0.403, 5.901, 11.601], [-5.421, 8.539, 11.93], [-1.305, 10.072, 11.945], [-4.306, 6.181, 12.249], [-1.012, 0.99, 12.259], [0.546, 8.486, 12.273], [-6.519, 4.204, 12.375], [-3.408, 3.274, 12.947], [-3.462, 9.605, 13.039], [2.243, 6.881, 13.535], [-6.447, 6.337, 13.652], [-0.845, 3.059, 13.737], [0.966, 4.687, 13.858], [-0.084, 6.786, 13.948], [-2.322, 7.063, 14.047], [-1.212, 9.843, 14.29], [-4.701, 7.635, 14.375], [-5.008, 4.636, 14.457], [-2.501, 1.312, 14.512], [0.034, 0.796, 14.525], [-2.444, 4.129, 14.945], [-4.267, 10.201, 15.14], [-0.66, 5.343, 15.863], [-0.24, 8.078, 15.972], [-6.326, 6.268, 16.08], [-2.98, 8.575, 16.103], [-3.461, 5.847, 16.111], [-6.593, 3.368, 16.185], [-3.892, 2.948, 16.217], [2.101, 4.998, 16.252], [2.518, 7.769, 16.322], [-1.094, 2.586, 16.285], [-2.246, 4.266, 17.863], [-2.77, 1.336, 17.863], [0.796, 6.538, 17.864], [0.491, 3.813, 17.902], [-5.074, 4.679, 17.831], [-1.43, 9.694, 17.839], [-1.81, 6.946, 17.802], [0.213, 1.01, 17.887], [-4.196, 10.149, 17.908], [-4.664, 7.374, 17.844], [-3.882, 2.998, 19.466], [-0.299, 8.172, 19.528], [-0.715, 5.388, 19.59], [-1.128, 2.568, 19.505], [-6.606, 3.367, 19.513], [-3.031, 8.558, 19.501], [-3.456, 5.8, 19.51], [2.523, 7.778, 19.447], [2.137, 4.985, 19.509], [-6.241, 6.188, 19.553], [-2.375, 4.193, 21.221], [-2.77, 1.387, 21.184], [0.935, 6.647, 21.132], [0.5, 3.77, 21.118], [-4.982, 4.541, 21.208], [-1.417, 9.77, 21.23], [-1.898, 7.025, 21.229], [0.108, 0.938, 21.116], [-4.226, 10.172, 21.126], [-4.576, 7.377, 21.173]]}, "structure_relaxed_in_r2scan": {"lattice_angstrom": [[4.002, 8.004, 0.0], [-8.004, 4.002, 0.0], [-3.483, -2.881, 38.905]], "species": ["Pd", "Pd", "Pd", "Pd", "Pd", "Pd", "Pd", "Pd", "Pd", "Pd", "Cu", "Cu", "Cu", "Cu", "Cu", "Cu", "Cu", "Cu", "Cu", "Cu", "P", "Pd", "P", "Pd", "P", "P", "Pd", "Pd", "P", "Pd", "Pd", "Pd", "Pd", "Pd", "Pd", "In", "In", "In", "In", "In", "Pd", "P", "P", "P", "P", "P", "Ga", "Ga", "Ga", "Ga", "Ga", "P", "P", "P", "P", "P", "In", "In", "In", "In", "In", "P", "P", "P", "P", "P", "Ga", "Ga", "Ga", "Ga", "Ga", "P", "P", "P", "P", "P", "In", "In", "In", "In", "In", "P", "P", "P", "P", "P", "Ga", "Ga", "Ga", "Ga", "Ga", "P", "P", "P", "P", "P", "In", "In", "In", "In", "In", "P", "P", "P", "P", "P", "Pd", "Ga", "Ga", "Ga", "Pd", "Pd", "Pd", "In", "Pd", "Pd", "Cu", "Ga", "P", "Pd", "Ga", "Pd", "Pd", "Pd", "Pd", "Cu", "P", "Cu", "Cu", "P", "Cu", "Cu", "Cu", "Cu", "Cu", "Cu", "P", "P", "Pd", "Pd", "Pd", "Pd", "Pd", "Pd", "Pd", "Pd", "Pd", "Pd", "Cu", "Cu", "Cu", "Cu", "Cu", "Cu", "Cu", "Cu", "Cu", "Cu", "Pd", "Pd", "Pd", "Pd", "Pd", "Pd", "Pd", "Pd", "Pd", "Pd", "Cu", "Cu", "Cu", "Cu", "Cu", "Cu", "Cu", "Cu", "Cu", "Cu"], "cartesian_positions_angstrom": [[-2.798, 9.065, -16.263], [-6.372, 3.837, -16.235], [2.376, 5.45, -16.218], [2.868, 8.3, -16.214], [-3.21, 6.246, -16.148], [-6.012, 6.63, -16.158], [-3.56, 3.434, -16.008], [-0.78, 3.068, -15.95], [0.001, 8.655, -15.929], [-0.416, 5.846, -15.896], [-4.45, 7.926, -14.591], [-3.904, 10.583, -14.556], [-4.885, 5.038, -14.48], [1.586, 7.086, -14.45], [0.942, 4.126, -14.368], [0.516, 1.245, -14.402], [-1.357, 10.375, -14.374], [-2.0, 7.572, -14.333], [-2.205, 4.755, -14.27], [-2.105, 1.804, -14.207], [-0.028, 8.55, -13.621], [-0.266, 6.115, -13.007], [3.698, 7.703, -12.691], [2.598, 5.524, -12.512], [-3.838, 4.795, -12.535], [-3.576, 8.095, -12.528], [-5.41, 6.702, -12.412], [-3.819, 2.468, -12.21], [0.606, 4.195, -12.12], [-6.11, 3.996, -12.093], [-0.21, 1.986, -12.045], [1.575, 8.1, -11.876], [-1.472, 8.261, -11.746], [-1.792, 4.213, -11.688], [-3.966, 8.249, -10.256], [-1.94, 10.267, -10.012], [-1.97, 6.264, -9.989], [-2.096, 1.962, -9.956], [1.976, 6.382, -9.878], [-6.036, 5.608, -9.904], [0.379, 3.896, -9.861], [-3.997, 5.976, -8.392], [-3.977, 10.023, -8.366], [-0.028, 6.018, -8.322], [-0.07, 1.951, -8.304], [-0.03, 10.042, -8.307], [-3.972, 4.005, -7.015], [-4.029, 7.991, -7.071], [0.005, -0.026, -6.969], [0.006, 3.99, -7.002], [-0.02, 8.044, -7.012], [-5.983, 4.005, -5.707], [2.007, 4.004, -5.722], [1.985, 8.002, -5.706], [-1.992, 4.005, -5.703], [-2.031, 8.001, -5.727], [-2.001, 10.005, -4.164], [-6.003, 6.003, -4.164], [2.001, 6.003, -4.164], [-2.001, 2.001, -4.164], [-2.001, 6.003, -4.164], [0.0, 10.005, -2.616], [-4.002, 6.003, -2.616], [-4.002, 10.005, -2.616], [0.0, 2.001, -2.616], [0.0, 6.003, -2.616], [-4.002, 4.002, -1.308], [-4.002, 8.004, -1.308], [0.0, 0.0, -1.308], [0.0, 4.002, -1.308], [0.0, 8.004, -1.308], [-6.003, 4.002, 0.0], [2.001, 4.002, 0.0], [2.001, 8.004, 0.0], [-2.001, 4.002, 0.0], [-2.001, 8.004, 0.0], [-2.001, 10.005, 1.549], [-6.003, 6.003, 1.549], [2.001, 6.003, 1.549], [-2.001, 2.001, 1.549], [-2.001, 6.003, 1.549], [0.0, 10.005, 3.098], [-4.002, 6.003, 3.098], [-4.002, 10.005, 3.098], [0.0, 2.001, 3.098], [0.0, 6.003, 3.098], [-4.002, 4.002, 4.406], [-4.002, 8.004, 4.406], [0.0, 0.0, 4.406], [0.0, 4.002, 4.406], [0.0, 8.004, 4.406], [-6.036, 4.026, 5.716], [2.002, 4.035, 5.671], [2.026, 8.084, 5.75], [-1.98, 3.972, 5.702], [-2.024, 7.953, 5.739], [1.989, 6.046, 7.213], [-2.076, 9.996, 7.231], [-5.987, 6.073, 7.244], [-2.052, 5.916, 7.298], [-1.894, 2.069, 7.378], [-4.066, 2.074, 8.791], [-4.069, 5.635, 8.829], [-0.032, 5.974, 8.834], [-4.085, 9.89, 8.943], [0.229, 2.325, 9.149], [1.72, 4.519, 9.622], [-0.086, 8.026, 9.878], [-7.121, 4.15, 9.933], [-3.812, 7.644, 9.977], [-1.984, 2.14, 10.202], [-4.58, 3.765, 10.352], [2.858, 6.897, 10.894], [-1.966, 4.842, 11.332], [0.397, 3.08, 11.543], [-1.964, 7.717, 11.606], [0.43, 5.938, 11.606], [-5.404, 8.495, 11.969], [-1.295, 10.111, 11.986], [-4.251, 6.166, 12.271], [-1.002, 1.013, 12.237], [0.578, 8.514, 12.232], [-6.524, 4.238, 12.364], [-3.39, 3.277, 12.986], [-3.462, 9.59, 13.092], [2.252, 6.894, 13.554], [-6.466, 6.351, 13.634], [-0.821, 3.04, 13.764], [0.935, 4.71, 13.838], [-0.061, 6.837, 13.941], [-2.28, 7.072, 14.091], [-1.208, 9.842, 14.329], [-4.7, 7.591, 14.393], [-5.039, 4.614, 14.463], [-2.52, 1.288, 14.51], [0.041, 0.79, 14.532], [-2.416, 4.108, 14.979], [-4.245, 10.203, 15.17], [-0.66, 5.34, 15.865], [-0.241, 8.077, 15.99], [-6.323, 6.247, 16.072], [-2.994, 8.556, 16.117], [-3.465, 5.828, 16.111], [-6.589, 3.366, 16.211], [-3.889, 2.956, 16.244], [2.091, 4.992, 16.211], [2.515, 7.767, 16.318], [-1.094, 2.565, 16.295], [-2.238, 4.268, 17.864], [-2.765, 1.318, 17.867], [0.804, 6.52, 17.868], [0.5, 3.813, 17.894], [-5.077, 4.686, 17.834], [-1.434, 9.676, 17.835], [-1.804, 6.933, 17.799], [0.212, 1.001, 17.891], [-4.218, 10.129, 17.912], [-4.678, 7.374, 17.839], [-3.883, 2.994, 19.432], [-0.295, 8.161, 19.518], [-0.712, 5.381, 19.578], [-1.125, 2.563, 19.475], [-6.611, 3.356, 19.487], [-3.034, 8.546, 19.486], [-3.456, 5.798, 19.496], [2.526, 7.765, 19.439], [2.13, 4.978, 19.509], [-6.245, 6.185, 19.543], [-2.378, 4.182, 21.191], [-2.768, 1.393, 21.158], [0.936, 6.647, 21.12], [0.493, 3.763, 21.09], [-4.986, 4.529, 21.174], [-1.417, 9.763, 21.206], [-1.904, 7.011, 21.215], [0.102, 0.933, 21.087], [-4.216, 10.153, 21.109], [-4.572, 7.368, 21.154]]}}, {"contact_face": "(100)", "contact_strains_percent": [0.1, 0.1], "area_angstrom2": 80.1, "formula": "Cu36Ga18In20P39Pd48", "electron_barrier_eV": 1.0, "hole_barrier_eV": 0.74, "interface_energy_J_per_m2": -0.0, "rough_electron_barriers_at_the_semiconductors_upper_and_lower_faces_from_the_field_in_its_middle_eV": [0.93, 1.06], "depth_of_the_deepest_atom_whose_bonding_differs_from_the_bulks_angstrom": 4.2, "k_mesh": [4, 4, 1], "largest_force_eV_per_angstrom": 0.059, "relaxation_settled": true, "thickest_mixed_layer_angstrom": 5.4, "contact_atoms": 84, "contact_atoms_over_3.6_angstrom_from_the_semiconductors": 36, "structure_from_the_learned_potential": {"lattice_angstrom": [[4.002, 8.004, 0.0], [-8.004, 4.002, 0.0], [4.163, 2.066, 35.439]], "species": ["Pd", "Pd", "Pd", "Pd", "Pd", "Pd", "Pd", "Pd", "Pd", "P", "Cu", "Cu", "Cu", "Cu", "Cu", "Cu", "Cu", "Cu", "P", "P", "Cu", "Pd", "Pd", "Pd", "Pd", "Pd", "Pd", "Pd", "P", "Pd", "P", "Pd", "Pd", "In", "In", "In", "In", "In", "Pd", "P", "P", "P", "P", "P", "Ga", "Ga", "Ga", "Ga", "Ga", "P", "P", "P", "P", "P", "In", "In", "In", "In", "In", "P", "P", "P", "P", "P", "Ga", "Ga", "Ga", "Ga", "Ga", "P", "P", "P", "P", "P", "In", "In", "In", "In", "In", "P", "P", "P", "P", "P", "Ga", "Ga", "Ga", "Ga", "Ga", "P", "P", "P", "P", "P", "In", "In", "In", "In", "In", "P", "P", "P", "Pd", "Pd", "Pd", "Pd", "Ga", "Pd", "P", "Pd", "Pd", "Pd", "Pd", "Pd", "Ga", "Ga", "Cu", "Cu", "Cu", "Cu", "Cu", "Cu", "Cu", "Cu", "Cu", "Pd", "Pd", "Pd", "Pd", "Pd", "Pd", "Pd", "Pd", "Pd", "Cu", "Cu", "Cu", "Cu", "Cu", "Cu", "Cu", "Cu", "Cu", "Pd", "Pd", "Pd", "Pd", "Pd", "Pd", "Pd", "Pd", "Pd", "Cu", "Cu", "Cu", "Cu", "Cu", "Cu", "Cu", "Cu", "Cu"], "cartesian_positions_angstrom": [[-4.374, 10.28, -15.826], [-1.536, 8.81, -15.789], [-6.984, 4.74, -15.758], [-2.956, 6.052, -15.741], [-1.446, 2.02, -15.558], [-5.622, 7.272, -15.754], [-4.382, 3.296, -15.654], [-0.298, 4.697, -15.631], [1.129, 7.347, -15.498], [-0.997, 6.824, -14.729], [-3.667, 8.348, -14.493], [-2.521, 10.743, -14.185], [-2.446, 3.948, -14.149], [0.683, 9.357, -14.009], [1.832, 5.249, -14.085], [0.592, 2.668, -13.986], [-5.064, 5.231, -14.042], [3.274, 8.09, -13.914], [-4.495, 3.043, -13.162], [-5.102, 7.348, -13.143], [-2.995, 6.375, -13.163], [-1.575, 8.586, -13.015], [-0.631, 5.345, -12.941], [-1.427, 2.214, -12.381], [-4.292, 9.799, -12.317], [1.25, 7.32, -12.335], [-6.353, 3.986, -11.874], [1.22, 3.764, -11.634], [3.33, 8.103, -11.568], [-3.393, 4.393, -11.609], [-1.039, 4.084, -11.004], [-0.071, 9.761, -11.027], [-3.928, 7.276, -10.896], [-1.04, 7.18, -10.846], [-2.541, 9.874, -10.153], [2.001, 5.728, -10.004], [-6.046, 5.751, -9.937], [-1.796, 1.761, -9.638], [-2.06, 5.319, -9.347], [-0.119, 9.973, -8.527], [-3.995, 6.157, -8.434], [-0.038, 5.998, -8.374], [-4.133, 10.04, -8.235], [0.144, 1.969, -8.15], [-3.978, 4.024, -7.195], [-4.014, 8.034, -6.984], [0.016, -0.009, -6.896], [0.002, 4.039, -6.98], [-0.032, 8.024, -7.093], [-5.927, 3.987, -5.722], [2.0, 4.009, -5.681], [1.957, 8.01, -5.708], [-2.035, 3.999, -5.746], [-1.995, 8.008, -5.719], [-2.001, 10.005, -4.164], [-6.003, 6.003, -4.164], [2.001, 6.003, -4.164], [-2.001, 2.001, -4.164], [-2.001, 6.003, -4.164], [0.0, 10.005, -2.616], [-4.002, 6.003, -2.616], [-4.002, 10.005, -2.616], [0.0, 2.001, -2.616], [0.0, 6.003, -2.616], [-4.002, 4.002, -1.308], [-4.002, 8.004, -1.308], [0.0, 0.0, -1.308], [0.0, 4.002, -1.308], [0.0, 8.004, -1.308], [-6.003, 4.002, 0.0], [2.001, 4.002, 0.0], [2.001, 8.004, 0.0], [-2.001, 4.002, 0.0], [-2.001, 8.004, 0.0], [-2.001, 10.005, 1.549], [-6.003, 6.003, 1.549], [2.001, 6.003, 1.549], [-2.001, 2.001, 1.549], [-2.001, 6.003, 1.549], [0.0, 10.005, 3.098], [-4.002, 6.003, 3.098], [-4.002, 10.005, 3.098], [0.0, 2.001, 3.098], [0.0, 6.003, 3.098], [-4.002, 4.002, 4.406], [-4.002, 8.004, 4.406], [0.0, 0.0, 4.406], [0.0, 4.002, 4.406], [0.0, 8.004, 4.406], [-6.012, 4.013, 5.697], [1.998, 3.918, 5.674], [2.002, 7.954, 5.759], [-2.011, 4.055, 5.742], [-1.974, 8.032, 5.716], [-1.79, 2.0, 7.251], [-2.184, 10.022, 7.274], [2.07, 5.88, 7.289], [-2.12, 6.14, 7.372], [-6.068, 5.948, 7.387], [-4.201, 7.27, 8.807], [-4.184, 2.918, 8.911], [0.481, 4.541, 8.994], [-1.929, 4.123, 9.064], [-4.056, 9.546, 9.144], [-6.512, 3.83, 9.365], [0.047, 2.193, 9.293], [-0.233, 7.286, 9.615], [1.389, 9.176, 9.714], [3.19, 7.65, 9.952], [-2.663, 6.649, 10.372], [-1.414, 9.368, 10.256], [-5.736, 7.83, 10.526], [-4.094, 4.164, 10.883], [-0.094, 5.324, 11.062], [-6.349, 5.453, 11.187], [-1.619, 3.043, 11.27], [2.299, 6.29, 11.69], [-3.41, 8.768, 11.959], [-6.213, 3.118, 12.043], [-0.794, 0.731, 12.0], [-3.647, 1.917, 12.148], [-0.853, 7.562, 12.164], [-4.492, 6.312, 12.386], [0.572, 3.303, 12.445], [-2.225, 5.036, 12.5], [-5.428, 8.336, 13.625], [-6.747, 5.237, 13.675], [1.259, 8.042, 13.601], [-4.222, 4.015, 13.743], [-1.568, 2.704, 13.71], [-0.037, 5.53, 13.75], [-4.137, 10.781, 13.659], [-1.487, 9.441, 13.804], [-2.678, 7.025, 13.897], [0.567, 3.376, 15.063], [-4.8, 6.201, 15.096], [-2.137, 4.798, 15.164], [-0.817, 0.742, 15.215], [-6.215, 3.343, 15.323], [-3.453, 2.025, 15.286], [1.897, 6.238, 15.277], [-3.507, 8.945, 15.315], [-0.603, 7.481, 15.323], [-6.774, 5.462, 16.648], [-4.171, 4.174, 16.641], [-1.393, 2.807, 16.707], [-4.197, 10.829, 16.848], [-1.433, 9.406, 16.806], [1.278, 8.151, 16.885], [-5.508, 8.153, 16.616], [-2.797, 6.826, 16.655], [-0.094, 5.34, 16.693], [0.721, 3.42, 18.273], [-4.85, 6.246, 18.122], [-2.168, 4.831, 18.124], [-0.658, 0.859, 18.245], [-6.14, 3.446, 18.22], [-3.465, 2.264, 18.218], [1.824, 5.984, 18.315], [-3.517, 8.782, 18.18], [-0.78, 7.309, 18.184]]}, "structure_relaxed_in_r2scan": {"lattice_angstrom": [[4.002, 8.004, 0.0], [-8.004, 4.002, 0.0], [4.151, 2.057, 35.424]], "species": ["Pd", "Pd", "Pd", "Pd", "Pd", "Pd", "Pd", "Pd", "Pd", "P", "Cu", "Cu", "Cu", "Cu", "Cu", "Cu", "Cu", "Cu", "P", "P", "Cu", "Pd", "Pd", "Pd", "Pd", "Pd", "Pd", "Pd", "P", "Pd", "P", "Pd", "Pd", "In", "In", "In", "In", "In", "Pd", "P", "P", "P", "P", "P", "Ga", "Ga", "Ga", "Ga", "Ga", "P", "P", "P", "P", "P", "In", "In", "In", "In", "In", "P", "P", "P", "P", "P", "Ga", "Ga", "Ga", "Ga", "Ga", "P", "P", "P", "P", "P", "In", "In", "In", "In", "In", "P", "P", "P", "P", "P", "Ga", "Ga", "Ga", "Ga", "Ga", "P", "P", "P", "P", "P", "In", "In", "In", "In", "In", "P", "P", "P", "Pd", "Pd", "Pd", "Pd", "Ga", "Pd", "P", "Pd", "Pd", "Pd", "Pd", "Pd", "Ga", "Ga", "Cu", "Cu", "Cu", "Cu", "Cu", "Cu", "Cu", "Cu", "Cu", "Pd", "Pd", "Pd", "Pd", "Pd", "Pd", "Pd", "Pd", "Pd", "Cu", "Cu", "Cu", "Cu", "Cu", "Cu", "Cu", "Cu", "Cu", "Pd", "Pd", "Pd", "Pd", "Pd", "Pd", "Pd", "Pd", "Pd", "Cu", "Cu", "Cu", "Cu", "Cu", "Cu", "Cu", "Cu", "Cu"], "cartesian_positions_angstrom": [[-4.373, 10.271, -15.821], [-1.529, 8.801, -15.81], [-6.961, 4.745, -15.758], [-2.936, 6.059, -15.737], [-1.442, 2.034, -15.586], [-5.603, 7.29, -15.735], [-4.372, 3.313, -15.648], [-0.289, 4.699, -15.642], [1.143, 7.38, -15.504], [-0.962, 6.82, -14.762], [-3.644, 8.346, -14.5], [-2.517, 10.734, -14.214], [-2.424, 3.96, -14.162], [0.706, 9.398, -14.036], [1.828, 5.278, -14.108], [0.576, 2.686, -14.024], [-5.058, 5.252, -14.022], [3.299, 8.116, -13.934], [-4.513, 3.051, -13.164], [-5.056, 7.365, -13.111], [-2.975, 6.391, -13.17], [-1.519, 8.581, -13.06], [-0.628, 5.375, -12.957], [-1.404, 2.238, -12.395], [-4.299, 9.766, -12.328], [1.27, 7.371, -12.343], [-6.344, 3.901, -11.851], [1.22, 3.812, -11.661], [3.355, 8.114, -11.588], [-3.379, 4.398, -11.626], [-1.007, 4.098, -10.985], [-0.092, 9.777, -10.999], [-3.905, 7.212, -10.882], [-1.029, 7.191, -10.875], [-2.55, 9.824, -10.125], [1.978, 5.762, -10.004], [-6.078, 5.761, -9.976], [-1.803, 1.797, -9.664], [-2.068, 5.36, -9.375], [-0.134, 9.956, -8.514], [-4.029, 6.124, -8.417], [-0.044, 5.991, -8.36], [-4.149, 10.031, -8.233], [0.132, 1.968, -8.157], [-3.989, 4.01, -7.195], [-4.032, 8.013, -6.989], [0.014, -0.011, -6.898], [-0.005, 4.033, -6.974], [-0.043, 8.014, -7.092], [-5.934, 3.987, -5.722], [1.989, 4.007, -5.679], [1.951, 8.007, -5.714], [-2.041, 3.995, -5.741], [-2.009, 8.005, -5.72], [-2.001, 10.005, -4.164], [-6.003, 6.003, -4.164], [2.001, 6.003, -4.164], [-2.001, 2.001, -4.164], [-2.001, 6.003, -4.164], [0.0, 10.005, -2.616], [-4.002, 6.003, -2.616], [-4.002, 10.005, -2.616], [0.0, 2.001, -2.616], [0.0, 6.003, -2.616], [-4.002, 4.002, -1.308], [-4.002, 8.004, -1.308], [0.0, 0.0, -1.308], [0.0, 4.002, -1.308], [0.0, 8.004, -1.308], [-6.003, 4.002, 0.0], [2.001, 4.002, 0.0], [2.001, 8.004, 0.0], [-2.001, 4.002, 0.0], [-2.001, 8.004, 0.0], [-2.001, 10.005, 1.549], [-6.003, 6.003, 1.549], [2.001, 6.003, 1.549], [-2.001, 2.001, 1.549], [-2.001, 6.003, 1.549], [0.0, 10.005, 3.098], [-4.002, 6.003, 3.098], [-4.002, 10.005, 3.098], [0.0, 2.001, 3.098], [0.0, 6.003, 3.098], [-4.002, 4.002, 4.406], [-4.002, 8.004, 4.406], [0.0, 0.0, 4.406], [0.0, 4.002, 4.406], [0.0, 8.004, 4.406], [-6.011, 4.012, 5.696], [1.998, 3.926, 5.672], [1.998, 7.955, 5.767], [-2.018, 4.05, 5.724], [-1.97, 8.032, 5.724], [-1.774, 2.006, 7.244], [-2.194, 10.019, 7.282], [2.077, 5.873, 7.3], [-2.197, 6.12, 7.342], [-6.088, 5.963, 7.382], [-4.186, 7.28, 8.808], [-4.213, 2.902, 8.924], [0.434, 4.573, 8.986], [-1.966, 4.144, 9.082], [-4.062, 9.557, 9.159], [-6.508, 3.832, 9.398], [0.046, 2.242, 9.284], [-0.196, 7.304, 9.704], [1.388, 9.189, 9.702], [3.187, 7.668, 9.96], [-2.628, 6.659, 10.364], [-1.415, 9.38, 10.309], [-5.715, 7.847, 10.565], [-4.097, 4.15, 10.901], [-0.077, 5.312, 11.085], [-6.36, 5.461, 11.198], [-1.625, 3.03, 11.282], [2.301, 6.312, 11.706], [-3.416, 8.758, 11.989], [-6.192, 3.131, 12.095], [-0.796, 0.735, 12.011], [-3.652, 1.922, 12.181], [-0.845, 7.544, 12.204], [-4.485, 6.305, 12.378], [0.566, 3.317, 12.468], [-2.221, 5.037, 12.496], [-5.422, 8.327, 13.627], [-6.738, 5.247, 13.673], [1.26, 8.047, 13.625], [-4.21, 4.017, 13.747], [-1.571, 2.704, 13.717], [-0.042, 5.527, 13.765], [-4.131, 10.777, 13.678], [-1.488, 9.428, 13.819], [-2.686, 7.01, 13.894], [0.566, 3.378, 15.081], [-4.795, 6.186, 15.107], [-2.134, 4.794, 15.17], [-0.798, 0.748, 15.214], [-6.201, 3.357, 15.309], [-3.459, 2.029, 15.274], [1.896, 6.218, 15.273], [-3.501, 8.923, 15.315], [-0.624, 7.477, 15.33], [-6.764, 5.462, 16.65], [-4.163, 4.158, 16.655], [-1.408, 2.8, 16.695], [-4.192, 10.817, 16.828], [-1.435, 9.419, 16.802], [1.283, 8.151, 16.85], [-5.496, 8.147, 16.62], [-2.796, 6.813, 16.664], [-0.101, 5.35, 16.702], [0.7, 3.427, 18.25], [-4.842, 6.232, 18.121], [-2.164, 4.821, 18.126], [-0.657, 0.844, 18.207], [-6.152, 3.444, 18.214], [-3.466, 2.234, 18.212], [1.821, 6.0, 18.288], [-3.493, 8.784, 18.178], [-0.773, 7.334, 18.168]]}}, {"contact_face": "(110)", "contact_strains_percent": [0.7, -5.0], "area_angstrom2": 48.0, "formula": "Cu23Ga12In12P27Pd30", "electron_barrier_eV": 0.9, "hole_barrier_eV": 0.83, "interface_energy_J_per_m2": -0.07, "k_mesh": [6, 4, 1], "largest_force_eV_per_angstrom": 0.117, "relaxation_settled": true, "thickest_mixed_layer_angstrom": 2.4, "contact_atoms": 53, "contact_atoms_over_3.6_angstrom_from_the_semiconductors": 24, "structure_from_the_learned_potential": {"lattice_angstrom": [[4.002, 4.002, 0.0], [-8.004, 4.002, 0.0], [-1.96, 2.654, 37.986]], "species": ["Cu", "Cu", "Pd", "Cu", "Pd", "Cu", "Pd", "Pd", "P", "P", "P", "Cu", "Cu", "Pd", "Pd", "Pd", "Pd", "Pd", "In", "In", "In", "P", "P", "P", "Ga", "Ga", "Ga", "P", "P", "P", "In", "In", "In", "P", "P", "P", "Ga", "Ga", "Ga", "P", "P", "P", "In", "In", "In", "P", "P", "P", "Ga", "Ga", "Ga", "P", "P", "P", "In", "In", "In", "P", "P", "P", "Ga", "Ga", "Ga", "Pd", "P", "Pd", "Pd", "Pd", "Pd", "Cu", "P", "P", "Pd", "Pd", "Cu", "Cu", "Cu", "Cu", "Pd", "Pd", "Pd", "Pd", "Pd", "Pd", "Cu", "Cu", "Cu", "Cu", "Pd", "Pd", "Pd", "Pd", "Cu", "Cu", "Cu", "Cu", "Pd", "Pd", "Pd", "Pd", "Cu", "Cu", "Cu", "Cu"], "cartesian_positions_angstrom": [[1.522, 1.191, -15.054], [-3.29, 2.229, -14.586], [1.082, 3.687, -14.467], [3.552, 3.211, -15.006], [-3.986, 4.735, -14.833], [-1.477, 4.122, -14.559], [-0.822, 1.584, -14.128], [-5.944, 2.711, -14.488], [-4.336, 3.501, -12.885], [0.225, 2.897, -12.473], [-7.652, 3.686, -12.9], [-3.096, 5.445, -12.491], [2.156, 4.135, -12.127], [-0.33, 5.22, -12.325], [-5.963, 5.297, -12.395], [-2.055, 3.031, -12.02], [-3.985, 7.11, -10.611], [-4.387, 3.492, -10.526], [-1.992, 5.22, -10.066], [-1.936, 1.375, -9.887], [-6.093, 5.476, -9.742], [-4.018, 1.97, -8.461], [-3.934, 6.063, -8.355], [-0.046, 1.996, -8.278], [-4.005, 3.989, -7.086], [0.018, 0.014, -6.958], [-0.018, 4.02, -7.017], [-5.968, 4.002, -5.713], [1.988, 4.005, -5.71], [-2.022, 3.998, -5.736], [-2.001, 6.003, -4.164], [2.001, 2.001, -4.164], [-2.001, 2.001, -4.164], [-4.002, 2.001, -2.616], [-4.002, 6.003, -2.616], [0.0, 2.001, -2.616], [-4.002, 4.002, -1.308], [0.0, 0.0, -1.308], [0.0, 4.002, -1.308], [-6.003, 4.002, 0.0], [2.001, 4.002, 0.0], [-2.001, 4.002, 0.0], [-2.001, 6.003, 1.549], [2.001, 2.001, 1.549], [-2.001, 2.001, 1.549], [-4.002, 2.001, 3.098], [-4.002, 6.003, 3.098], [0.0, 2.001, 3.098], [-4.002, 4.002, 4.406], [0.0, 0.0, 4.406], [0.0, 4.002, 4.406], [-6.007, 4.012, 5.704], [2.014, 3.992, 5.741], [-2.008, 3.977, 5.7], [-2.095, 5.993, 7.206], [1.993, 1.977, 7.295], [-1.992, 2.008, 7.292], [-0.082, 5.927, 8.727], [-4.004, 5.961, 8.895], [0.011, 2.009, 8.87], [-4.349, 3.628, 10.348], [-7.987, 4.006, 10.167], [-0.095, 4.018, 10.167], [-2.55, 5.3, 10.75], [1.967, 4.582, 11.606], [-6.311, 3.89, 12.049], [-1.33, 2.804, 12.089], [-4.858, 6.46, 12.138], [-0.211, 5.511, 12.265], [-3.794, 3.982, 12.708], [0.854, 1.995, 12.649], [-2.454, 5.758, 13.105], [1.596, 3.919, 13.932], [-5.325, 2.898, 14.774], [-2.824, 2.388, 14.41], [-3.922, 7.301, 14.553], [-5.798, 5.424, 14.559], [-0.929, 4.284, 14.426], [-0.347, 1.8, 14.574], [-3.345, 4.846, 15.062], [-4.758, 6.228, 16.905], [0.19, 5.291, 16.513], [-6.83, 4.308, 16.725], [-1.771, 3.226, 16.642], [-4.348, 3.702, 17.15], [0.804, 2.858, 16.569], [-2.214, 5.834, 17.148], [-1.384, 0.652, 16.572], [1.819, 3.656, 18.875], [-5.188, 2.661, 19.355], [-0.245, 1.716, 18.721], [-3.198, 4.68, 19.207], [-5.769, 5.123, 19.026], [-0.678, 4.244, 18.689], [-3.646, 7.247, 19.021], [-2.776, 2.15, 18.696], [0.416, 5.063, 20.899], [-6.546, 4.019, 21.318], [-1.602, 3.066, 20.798], [-4.602, 6.084, 21.139], [0.86, 2.483, 21.009], [-2.132, 5.458, 21.496], [-1.011, 0.612, 21.028], [-3.982, 3.606, 21.489]]}, "structure_relaxed_in_r2scan": {"lattice_angstrom": [[4.002, 4.002, 0.0], [-8.004, 4.002, 0.0], [-1.974, 2.701, 38.012]], "species": ["Cu", "Cu", "Pd", "Cu", "Pd", "Cu", "Pd", "Pd", "P", "P", "P", "Cu", "Cu", "Pd", "Pd", "Pd", "Pd", "Pd", "In", "In", "In", "P", "P", "P", "Ga", "Ga", "Ga", "P", "P", "P", "In", "In", "In", "P", "P", "P", "Ga", "Ga", "Ga", "P", "P", "P", "In", "In", "In", "P", "P", "P", "Ga", "Ga", "Ga", "P", "P", "P", "In", "In", "In", "P", "P", "P", "Ga", "Ga", "Ga", "Pd", "P", "Pd", "Pd", "Pd", "Pd", "Cu", "P", "P", "Pd", "Pd", "Cu", "Cu", "Cu", "Cu", "Pd", "Pd", "Pd", "Pd", "Pd", "Pd", "Cu", "Cu", "Cu", "Cu", "Pd", "Pd", "Pd", "Pd", "Cu", "Cu", "Cu", "Cu", "Pd", "Pd", "Pd", "Pd", "Cu", "Cu", "Cu", "Cu"], "cartesian_positions_angstrom": [[1.5, 1.163, -15.079], [-3.294, 2.223, -14.612], [1.063, 3.686, -14.52], [3.561, 3.212, -15.025], [-4.001, 4.739, -14.86], [-1.507, 4.099, -14.569], [-0.837, 1.572, -14.18], [-5.953, 2.705, -14.459], [-4.319, 3.472, -12.913], [0.249, 2.866, -12.517], [-7.713, 3.618, -12.902], [-3.113, 5.403, -12.487], [2.144, 4.155, -12.175], [-0.365, 5.18, -12.344], [-5.987, 5.213, -12.449], [-2.036, 2.964, -12.063], [-4.057, 7.085, -10.602], [-4.338, 3.459, -10.556], [-1.998, 5.271, -10.054], [-1.918, 1.372, -9.877], [-6.103, 5.407, -9.779], [-4.016, 1.981, -8.448], [-3.93, 6.073, -8.349], [-0.02, 1.995, -8.272], [-4.009, 3.993, -7.087], [0.023, 0.011, -6.955], [-0.014, 4.018, -7.016], [-5.966, 4.004, -5.705], [1.99, 4.007, -5.709], [-2.023, 4.004, -5.734], [-2.001, 6.003, -4.164], [2.001, 2.001, -4.164], [-2.001, 2.001, -4.164], [-4.002, 2.001, -2.616], [-4.002, 6.003, -2.616], [0.0, 2.001, -2.616], [-4.002, 4.002, -1.308], [0.0, 0.0, -1.308], [0.0, 4.002, -1.308], [-6.003, 4.002, 0.0], [2.001, 4.002, 0.0], [-2.001, 4.002, 0.0], [-2.001, 6.003, 1.549], [2.001, 2.001, 1.549], [-2.001, 2.001, 1.549], [-4.002, 2.001, 3.098], [-4.002, 6.003, 3.098], [0.0, 2.001, 3.098], [-4.002, 4.002, 4.406], [0.0, 0.0, 4.406], [0.0, 4.002, 4.406], [-6.001, 4.04, 5.691], [2.012, 3.962, 5.727], [-2.003, 3.984, 5.693], [-2.056, 6.021, 7.174], [2.008, 1.976, 7.331], [-1.958, 1.978, 7.236], [-0.028, 5.928, 8.682], [-3.944, 6.015, 8.856], [-0.015, 2.007, 8.874], [-4.371, 3.534, 10.365], [-8.003, 4.01, 10.182], [-0.513, 4.028, 10.041], [-2.667, 5.27, 10.779], [2.007, 4.712, 11.9], [-6.305, 3.916, 12.079], [-1.278, 2.886, 12.169], [-4.857, 6.587, 12.203], [-0.217, 5.486, 12.182], [-3.81, 3.97, 12.732], [0.879, 2.025, 12.706], [-2.486, 5.769, 13.116], [1.565, 3.892, 14.131], [-5.318, 2.89, 14.745], [-2.811, 2.393, 14.376], [-3.93, 7.28, 14.643], [-5.787, 5.42, 14.635], [-0.952, 4.289, 14.42], [-0.339, 1.768, 14.627], [-3.344, 4.836, 15.072], [-4.73, 6.194, 16.981], [0.232, 5.258, 16.467], [-6.816, 4.282, 16.762], [-1.754, 3.214, 16.653], [-4.341, 3.648, 17.13], [0.827, 2.823, 16.626], [-2.166, 5.821, 17.123], [-1.355, 0.622, 16.645], [1.809, 3.66, 18.93], [-5.21, 2.675, 19.369], [-0.268, 1.74, 18.73], [-3.227, 4.703, 19.16], [-5.803, 5.12, 19.062], [-0.68, 4.275, 18.693], [-3.655, 7.28, 19.062], [-2.805, 2.151, 18.698], [0.408, 5.083, 20.928], [-6.572, 4.033, 21.373], [-1.625, 3.089, 20.786], [-4.633, 6.107, 21.143], [0.826, 2.489, 21.046], [-2.162, 5.469, 21.478], [-1.014, 0.642, 21.048], [-4.003, 3.64, 21.46]]}}, {"contact_face": "(100)", "contact_strains_percent": [-5.0, -5.0], "area_angstrom2": 64.1, "formula": "Cu32Ga16In16P36Pd40", "electron_barrier_eV": 0.71, "hole_barrier_eV": 1.02, "interface_energy_J_per_m2": -0.01, "rough_electron_barriers_at_the_semiconductors_upper_and_lower_faces_from_the_field_in_its_middle_eV": [0.82, 0.6], "k_mesh": [4, 4, 1], "largest_force_eV_per_angstrom": 0.039, "relaxation_settled": true, "thickest_mixed_layer_angstrom": 0.0, "contact_atoms": 72, "contact_atoms_over_3.6_angstrom_from_the_semiconductors": 48, "structure_from_the_learned_potential": {"lattice_angstrom": [[8.004, 0.0, 0.0], [0.0, 8.004, 0.0], [-1.999, -2.016, 38.964]], "species": ["Pd", "Pd", "Pd", "Pd", "Pd", "Pd", "Pd", "Pd", "Cu", "Cu", "Cu", "Cu", "Cu", "Cu", "Cu", "Cu", "Pd", "Pd", "Pd", "Pd", "Pd", "Pd", "Pd", "Pd", "P", "P", "P", "P", "In", "In", "In", "In", "P", "P", "P", "P", "Ga", "Ga", "Ga", "Ga", "P", "P", "P", "P", "In", "In", "In", "In", "P", "P", "P", "P", "Ga", "Ga", "Ga", "Ga", "P", "P", "P", "P", "In", "In", "In", "In", "P", "P", "P", "P", "Ga", "Ga", "Ga", "Ga", "P", "P", "P", "P", "In", "In", "In", "In", "P", "P", "P", "P", "Ga", "Ga", "Ga", "Ga", "P", "P", "P", "P", "Pd", "Pd", "Pd", "Pd", "Pd", "Pd", "Pd", "Pd", "Cu", "Cu", "Cu", "Cu", "Cu", "Cu", "Cu", "Cu", "Pd", "Pd", "Pd", "Pd", "Pd", "Pd", "Pd", "Pd", "Cu", "Cu", "Cu", "Cu", "Cu", "Cu", "Cu", "Cu", "Pd", "Pd", "Pd", "Pd", "Pd", "Pd", "Pd", "Pd", "Cu", "Cu", "Cu", "Cu", "Cu", "Cu", "Cu", "Cu"], "cartesian_positions_angstrom": [[4.004, 4.0, -16.211], [0.002, 8.002, -16.211], [0.002, 4.0, -16.209], [4.004, 8.002, -16.209], [2.003, 6.002, -16.208], [6.005, 2.0, -16.208], [2.003, 2.0, -16.199], [6.005, 6.002, -16.199], [6.005, 8.008, -14.562], [2.003, 4.006, -14.562], [6.003, 3.996, -14.562], [2.002, 7.999, -14.562], [3.999, 5.999, -14.552], [0.007, 6.001, -14.552], [-0.002, 1.997, -14.552], [4.008, 1.999, -14.552], [6.005, 6.0, -12.853], [2.003, 1.998, -12.851], [6.005, 1.998, -12.835], [2.003, 6.0, -12.835], [0.0, 3.998, -12.802], [4.002, 7.999, -12.802], [0.0, 7.999, -12.8], [4.002, 3.998, -12.8], [6.003, 4.006, -11.563], [2.001, 8.007, -11.563], [6.002, 7.997, -11.563], [2.0, 3.996, -11.563], [6.004, 2.0, -9.88], [2.002, 6.002, -9.879], [2.002, 2.0, -9.873], [6.004, 6.002, -9.873], [8.003, 2.006, -8.332], [4.002, 6.008, -8.332], [0.003, 6.008, -8.332], [4.005, 2.006, -8.332], [0.003, 0.006, -7.02], [0.003, 4.008, -7.02], [4.005, 8.01, -7.02], [4.005, 4.008, -7.02], [6.006, -0.0, -5.725], [6.006, 4.002, -5.725], [2.004, 8.004, -5.725], [2.004, 4.002, -5.725], [6.003, 6.003, -4.164], [6.003, 2.001, -4.164], [2.001, 6.003, -4.164], [2.001, 2.001, -4.164], [8.004, 6.003, -2.616], [0.0, 2.001, -2.616], [4.002, 6.003, -2.616], [4.002, 2.001, -2.616], [0.0, 0.0, -1.308], [0.0, 4.002, -1.308], [4.002, 8.004, -1.308], [4.002, 4.002, -1.308], [6.003, 0.0, 0.0], [6.003, 4.002, 0.0], [2.001, 8.004, 0.0], [2.001, 4.002, 0.0], [6.003, 6.003, 1.549], [6.003, 2.001, 1.549], [2.001, 6.003, 1.549], [2.001, 2.001, 1.549], [8.004, 6.003, 3.098], [0.0, 2.001, 3.098], [4.002, 6.003, 3.098], [4.002, 2.001, 3.098], [0.0, 0.0, 4.406], [0.0, 4.002, 4.406], [4.002, 8.004, 4.406], [4.002, 4.002, 4.406], [6.003, -0.005, 5.716], [6.003, 3.996, 5.716], [2.001, 7.999, 5.716], [2.001, 3.996, 5.716], [1.999, 1.996, 7.259], [6.001, 1.996, 7.259], [1.999, 5.998, 7.258], [6.001, 5.999, 7.258], [3.999, 1.989, 8.813], [-0.002, 1.989, 8.813], [4.0, 5.991, 8.813], [-0.003, 5.991, 8.813], [4.003, 7.991, 10.09], [0.001, 3.99, 10.09], [4.003, 3.99, 10.09], [0.001, 7.991, 10.09], [6.002, 3.988, 11.492], [6.0, 7.991, 11.492], [2.0, 7.99, 11.492], [1.998, 3.989, 11.492], [6.001, 5.988, 12.747], [1.999, 1.986, 12.747], [6.001, 1.986, 12.749], [1.999, 5.988, 12.75], [4.0, 3.986, 12.788], [-0.002, 7.988, 12.788], [4.0, 7.988, 12.793], [-0.002, 3.986, 12.793], [4.0, 1.988, 14.498], [4.003, 5.986, 14.498], [0.0, 1.984, 14.498], [8.002, 5.99, 14.498], [2.002, 3.988, 14.509], [1.998, 7.992, 14.509], [6.004, 7.989, 14.509], [6.0, 3.99, 14.509], [4.003, 7.988, 16.144], [0.001, 3.986, 16.144], [0.001, 7.988, 16.149], [4.003, 3.986, 16.149], [2.002, 5.988, 16.156], [6.004, 1.986, 16.156], [2.002, 1.986, 16.159], [6.004, 5.988, 16.159], [4.003, 1.985, 17.804], [2.004, 7.989, 17.806], [4.002, 5.99, 17.804], [2.0, 3.988, 17.806], [0.0, 1.988, 17.804], [6.002, 7.99, 17.806], [0.002, 5.987, 17.804], [6.006, 3.986, 17.806], [2.003, 1.985, 19.455], [0.002, 7.988, 19.453], [2.003, 5.987, 19.456], [0.002, 3.986, 19.457], [6.005, 1.985, 19.456], [4.004, 7.988, 19.457], [6.005, 5.987, 19.455], [4.004, 3.986, 19.453], [4.005, 1.988, 21.105], [2.001, 7.988, 21.106], [4.004, 5.985, 21.105], [2.006, 3.987, 21.106], [0.002, 1.984, 21.105], [6.008, 7.989, 21.106], [0.003, 5.99, 21.104], [6.003, 3.986, 21.106]]}, "structure_relaxed_in_r2scan": {"lattice_angstrom": [[8.004, 0.0, 0.0], [0.0, 8.004, 0.0], [-2.001, -2.012, 38.929]], "species": ["Pd", "Pd", "Pd", "Pd", "Pd", "Pd", "Pd", "Pd", "Cu", "Cu", "Cu", "Cu", "Cu", "Cu", "Cu", "Cu", "Pd", "Pd", "Pd", "Pd", "Pd", "Pd", "Pd", "Pd", "P", "P", "P", "P", "In", "In", "In", "In", "P", "P", "P", "P", "Ga", "Ga", "Ga", "Ga", "P", "P", "P", "P", "In", "In", "In", "In", "P", "P", "P", "P", "Ga", "Ga", "Ga", "Ga", "P", "P", "P", "P", "In", "In", "In", "In", "P", "P", "P", "P", "Ga", "Ga", "Ga", "Ga", "P", "P", "P", "P", "In", "In", "In", "In", "P", "P", "P", "P", "Ga", "Ga", "Ga", "Ga", "P", "P", "P", "P", "Pd", "Pd", "Pd", "Pd", "Pd", "Pd", "Pd", "Pd", "Cu", "Cu", "Cu", "Cu", "Cu", "Cu", "Cu", "Cu", "Pd", "Pd", "Pd", "Pd", "Pd", "Pd", "Pd", "Pd", "Cu", "Cu", "Cu", "Cu", "Cu", "Cu", "Cu", "Cu", "Pd", "Pd", "Pd", "Pd", "Pd", "Pd", "Pd", "Pd", "Cu", "Cu", "Cu", "Cu", "Cu", "Cu", "Cu", "Cu"], "cartesian_positions_angstrom": [[4.004, 3.998, -16.185], [0.002, 8.0, -16.185], [0.002, 3.998, -16.183], [4.004, 8.0, -16.183], [2.003, 6.0, -16.183], [6.005, 1.998, -16.184], [2.003, 1.998, -16.166], [6.005, 6.0, -16.166], [6.005, 8.009, -14.562], [2.003, 4.007, -14.562], [6.004, 3.99, -14.562], [2.002, 7.993, -14.562], [3.996, 5.999, -14.53], [0.01, 6.0, -14.53], [-0.006, 1.997, -14.53], [4.012, 1.998, -14.53], [6.005, 6.0, -12.866], [2.003, 1.998, -12.864], [6.005, 1.998, -12.837], [2.003, 6.0, -12.838], [0.002, 3.998, -12.782], [4.004, 8.0, -12.782], [0.002, 8.0, -12.78], [4.004, 3.998, -12.78], [6.005, 4.008, -11.545], [2.003, 8.009, -11.545], [6.004, 7.993, -11.545], [2.002, 3.991, -11.544], [6.004, 1.999, -9.91], [2.002, 6.001, -9.909], [2.002, 1.999, -9.9], [6.004, 6.001, -9.899], [8.003, 2.0, -8.355], [4.001, 6.002, -8.355], [0.004, 6.002, -8.355], [4.006, 2.0, -8.355], [0.001, -0.0, -7.04], [0.001, 4.002, -7.04], [4.003, 8.004, -7.04], [4.003, 4.002, -7.04], [6.004, -0.0, -5.722], [6.004, 4.002, -5.722], [2.002, 8.004, -5.722], [2.002, 4.002, -5.722], [6.003, 6.003, -4.164], [6.003, 2.001, -4.164], [2.001, 6.003, -4.164], [2.001, 2.001, -4.164], [8.004, 6.003, -2.616], [0.0, 2.001, -2.616], [4.002, 6.003, -2.616], [4.002, 2.001, -2.616], [0.0, 0.0, -1.308], [0.0, 4.002, -1.308], [4.002, 8.004, -1.308], [4.002, 4.002, -1.308], [6.003, 0.0, 0.0], [6.003, 4.002, 0.0], [2.001, 8.004, 0.0], [2.001, 4.002, 0.0], [6.003, 6.003, 1.549], [6.003, 2.001, 1.549], [2.001, 6.003, 1.549], [2.001, 2.001, 1.549], [8.004, 6.003, 3.098], [0.0, 2.001, 3.098], [4.002, 6.003, 3.098], [4.002, 2.001, 3.098], [0.0, 0.0, 4.406], [0.0, 4.002, 4.406], [4.002, 8.004, 4.406], [4.002, 4.002, 4.406], [6.003, -0.004, 5.718], [6.003, 3.998, 5.718], [2.001, 8.0, 5.718], [2.001, 3.998, 5.718], [2.0, 1.996, 7.278], [6.002, 1.996, 7.278], [2.0, 5.998, 7.278], [6.002, 5.998, 7.278], [4.002, 1.992, 8.828], [-0.0, 1.992, 8.828], [4.002, 5.994, 8.828], [-0.001, 5.995, 8.828], [4.003, 7.995, 10.119], [0.0, 3.993, 10.119], [4.003, 3.993, 10.12], [0.0, 7.995, 10.119], [6.005, 3.989, 11.49], [6.002, 7.992, 11.49], [2.003, 7.991, 11.49], [2.0, 3.99, 11.49], [6.003, 5.99, 12.734], [2.001, 1.988, 12.734], [6.004, 1.988, 12.736], [2.001, 5.99, 12.736], [4.003, 3.989, 12.81], [0.0, 7.991, 12.81], [4.003, 7.991, 12.815], [0.0, 3.989, 12.815], [4.002, 1.99, 14.487], [4.004, 5.987, 14.487], [0.002, 1.985, 14.487], [8.004, 5.992, 14.487], [2.004, 3.988, 14.522], [1.999, 7.991, 14.522], [6.006, 7.99, 14.522], [6.001, 3.989, 14.522], [4.003, 7.99, 16.132], [0.001, 3.988, 16.132], [0.001, 7.99, 16.14], [4.003, 3.988, 16.14], [2.002, 5.989, 16.146], [6.004, 1.987, 16.146], [2.002, 1.987, 16.148], [6.004, 5.989, 16.148], [4.004, 1.983, 17.794], [2.006, 7.989, 17.799], [4.003, 5.992, 17.794], [1.999, 3.988, 17.799], [0.001, 1.99, 17.794], [6.001, 7.99, 17.799], [0.002, 5.985, 17.794], [6.008, 3.987, 17.799], [2.003, 1.986, 19.447], [0.002, 7.99, 19.442], [2.003, 5.988, 19.448], [0.002, 3.988, 19.453], [6.005, 1.986, 19.448], [4.004, 7.99, 19.453], [6.005, 5.988, 19.447], [4.004, 3.988, 19.442], [4.004, 1.992, 21.093], [1.997, 7.989, 21.098], [4.004, 5.983, 21.093], [2.008, 3.987, 21.098], [0.002, 1.981, 21.093], [6.01, 7.989, 21.098], [0.002, 5.994, 21.093], [5.999, 3.987, 21.098]]}}], "notes_on_the_results": {"notes": ["in cells 1, 3 and 4 the two interfaces together are rich in the semiconductor's anions, as the search could choose among a face's endings and add atoms; a real contact with fewer to draw on could have another barrier", "in 3 of its 4 cells the two crystals have mixed, so the interface isn't abrupt: the barrier there is that of the mixed layer found, and not of the contact's own crystal and face, and the interface energy includes the heat of that reaction, as far as this thin cell and short search let it go", "the search could add or remove atoms at the chemical potentials given, as if from a reservoir, and the interface energy includes what that gained; had the two crystals been their only source, with pure elements left over or the alloy's proportions shifted, the same cells would give 0.22 J/m², or less if those elements reacted in turn", "along (001) this ordered alloy is a stack of pure planes, and the search tried only three of each face's four endings, so which parent compound's layer meets the contact, and a surplus of up to a plane, may come from that limit or from only a slight preference"]}, "run_times": ["structure search with the learned potential PET-MAD, 6 runs (104 to 211 atoms): 324 to 909 s each on 16 vCPUs (AMD EPYC, Intel Xeon).", "r²SCAN relaxation in our DFT code, 4 runs (104 to 178 atoms): 205 to 306 s each on 16 vCPUs (AMD EPYC).", "r²SCAN single point in our DFT code (178 atoms): 1,949 s on 60 vCPUs (Intel Xeon).", "r²SCAN single point in our DFT code (161 atoms): 299 s on 60 vCPUs (Intel Xeon).", "r²SCAN single point in our DFT code, 2 runs (104 to 140 atoms): 176 to 255 s each on 16 vCPUs (AMD EPYC)."]}